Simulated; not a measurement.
{"formula": "BaSn3Ge", "space_group": "Cm", "property": "electric field gradients and quadrupole couplings", "method": {"name": "r²SCAN", "program": "dft", "known_error": "In our tests on 74 crystals, 83 quadrupole couplings of various elements lay typically 10% from the measured ones, and within 25% four times in five, though small ones can be far off."}, "notes": ["The gradients are for atoms at rest. Vzz is the tensor's principal value of largest size. A coupling is the size of eQVzz/h, for the isotope's tabulated quadrupole moment Q (Stone, IAEA, INDC(NDS)-0833, 2021). A site's number counts its element's sites in the structure's order.", "Spin–orbit coupling is left out, which can move the gradients at and beside Sn. In our tests it moved some heavy elements' by next to nothing, and Bi's in Bi₂Se₃ by over half.", "The remaining notes are on the crystal's structure and ground state.", "r²SCAN puts grey tin, the reference for Sn, about 0.1 eV per atom too far below white tin, the metal (against the real difference in Mehl et al., arXiv:2010.07168). So a metal's formation energy can be about 0.1 eV too high for each Sn atom, as our fit to measured intermetallics also finds, with a wide scatter. That changes its energy above the hull only where elemental Sn is a competing phase."], "caution": "Some of these results are doubtful; see the notes after them.", "structure": {"cell": {"a": 11.619, "b": 5.184, "c": 5.374, "beta": 109}, "sites": [["Ba", "2a", 0, 0, 0], ["Sn", "2a", 0.2495, 0, 0.7369], ["Sn", "2a", 0.3945, 0, 0.374], ["Sn", "2a", 0.7487, 0, 0.2988], ["Ge", "2a", 0.6461, 0, 0.711]], "relaxed_in": "r²SCAN", "starting_structure": "a calculated one from the Alexandria database"}, "values": {"sites": {"Ba": {"Vzz_1e21_V_per_m2": -2.88, "asymmetry": 0.4, "Vzz_axis": "at 15° to its shortest bond (to Sn)", "isotope": "137Ba", "quadrupole_coupling_size_MHz": 16.4, "highest_NQR_line_MHz": 8.44}, "Sn1": {"Vzz_1e21_V_per_m2": -13.7, "asymmetry": 0.08}, "Sn2": {"Vzz_1e21_V_per_m2": 7.11, "asymmetry": 0.29}, "Sn3": {"Vzz_1e21_V_per_m2": -10.8, "asymmetry": 0.32}, "Ge": {"Vzz_1e21_V_per_m2": -4.89, "asymmetry": 0.98, "isotope": "73Ge", "quadrupole_coupling_size_MHz": 23.2, "highest_NQR_line_MHz": 3.54}}}, "ground_state": {"method": "r²SCAN", "program": "dft", "energy_above_hull_meV_per_atom": 121, "magnetic_order": "none"}, "notes_on_the_results": {"notes": ["At Sn1, Sn2, Sn3 and Ge, a coarser mesh of k-points may change the gradient by up to a quarter, or by 0.04 × 10²¹ V/m² where it is small.", "Where the asymmetry is near 1, Vzz's sign and axis say little.", "The remaining notes are on the crystal's structure and ground state.", "The crystal's relaxation began in space group P1 with 5 atoms in the primitive cell, and ended within 0.03 Å of the higher symmetry of space group Cm."]}, "run_times": {"this_property": ["r²SCAN single point with electric field gradients, 2 runs (5 atoms): 19 s (1,200 k-points) and 53 s (2,704 k-points) on 16 vCPUs (AMD EPYC)."]}}